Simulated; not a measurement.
{"formula": "CsHP2O6", "space_group": "P-1", "property": "band gap", "method": {"name": "HSE06, without phonons or spin–orbit coupling, but for the values that name the coupling", "program": "dft"}, "notes": ["Coordinates of k are in the reciprocal axes of the conventional cell."], "caution": "The crystal's structure or ground state is in some doubt; see the notes after the results.", "values": {"band_gap_eV": 7.24, "gap_type": "indirect, but nearly direct", "valence_top_at": "zone-boundary point k = (0, 0.5, −0.5)", "conduction_bottom_at": "Γ", "least_direct_gap_eV": 7.25, "least_direct_gap_at": "Γ", "band_gap_with_spin_orbit_eV": 7.24}, "structure": {"cell": {"a": 4.626, "b": 8.158, "c": 9.262, "alpha": 93.99, "beta": 106.22, "gamma": 105.37}, "sites": [["Cs", "2i", 0.26, 0.177, 0.3673], ["H", "2i", 0.2773, 0.7038, 0.8955], ["P", "2i", -0.0537, 0.6021, 0.2575], ["P", "2i", 0.5328, 0.2287, 0.8527], ["O", "2i", 0.2225, 0.5856, 0.762], ["O", "2i", 0.0572, 0.7093, 0.4081], ["O", "2i", 0.2661, 0.3115, 0.8681], ["O", "2i", 0.228, 0.6105, 0.1844], ["O", "2i", 0.4255, 0.0767, 0.7352], ["O", "2i", 0.3129, 0.7994, 0.9854]], "relaxed_in": "r²SCAN", "starting_structure": "a guess, made by putting other elements into another crystal's structure, and relaxing or resizing it with learned potentials"}, "ground_state": {"method": "r²SCAN", "program": "dft", "energy_above_hull_meV_per_atom": 0, "band_gap_eV": 6.14, "magnetic_order": "none"}, "notes_on_the_results": {"notes": ["Spin–orbit coupling doesn't change the gap in r²SCAN on this structure, and so is taken not to change HSE06's.", "The remaining notes are on the crystal's structure and ground state.", "The crystal's relaxation moved far from the starting structure."], "on_the_method": {"known_error": "In our tests on 19 crystals other than halides to which it gave over 6 eV, HSE06 missed the measured gap, mostly an edge of absorption, by 0.65 eV on average, and was usually too narrow."}}, "run_times": {"this_property": ["HSE06 single point with band energies (20 atoms, 16 k-points, bands at 4 k-points): 14 s on 16 vCPUs (AMD EPYC).", "r²SCAN+SOC single point with band energies (20 atoms, 36 k-points, with a search for the band edges over many further k-points): 21 s on 16 vCPUs (AMD EPYC).", "Together these used 9.3 vCPU-minutes.", "Of these, the runs added for a study of the band edges with spin–orbit coupling (methods run: r²SCAN+SOC) used 5.6 vCPU-minutes.", "A calculation may also rest on runs that weren't added for it."]}}